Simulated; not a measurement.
{"material": "Ag(001) on BeAl₂O₄(100) (olivine structure)", "family": "metal films on oxides and halides", "design": {"metal": "Ag(001)", "substrate": "BeAl2O4(100)"}, "interface": "Ag(001) on BeAl₂O₄(100) (olivine structure)", "metal_structure": "fcc", "model": "A clean film on a clean face, at 0 K. It is strained to a common cell with at least six of its atoms to a layer, and never to a smaller one or a multiple of that, even where the two lattices match, so it usually meets the face at many different sites. The work of adhesion is the work to part them, or twice the metal's surface energy if that is less. The contact angle follows from it by the Young–Dupré equation.", "method": "r²SCAN+rVV10 with PAW at 450 eV, in the DFT code. The learned potential PET-MAD searched for the face's reconstruction and the film's placing, and DFT relaxed the lowest that it found, with the ceramic's lower half held and the film's outer layers rigid. There is no dipole correction. Each material's crystal and surface energy, and an insulator's band edges, were calculated once beforehand, and aren't among this design's timed runs.", "check_against_measurements": {"summary": "The work of adhesion was compared with published wetting, mostly read at second hand (Harding 1970, Ogino 1973, Li 1992, Gladkikh 2015, and others). Nearly all is of liquid drops, whose works were divided by 0.78, the median ratio of the liquids' measured tensions to the calculated surface energies. On 46 pairs, changes were 0.73 J/m² off, against 0.84 for predicting none, but changes of substrate alone were no better than predicting none, and Fe, Co and Ni on silica came out about 1 J/m² too low. So the least change is supported only for a change of metal. A single contact angle, fitted to all pairs, does better, at 0.60. Pairs that reacted in the laboratory were left out, though some are allowed here, such as Ti on MgO. The angle was not scored, and the height and the barrier are unchecked. Three pairs that were found later, on Y₂O₃ and BaTiO₃, were missed by 0.4 to 0.6 J/m², and leave those figures nearly as they are. Only 16 of the listed crystals were compared, so the rest are unchecked, as are films of Sb, Bi and compounds.", "properties": {"work of adhesion": {"bar": "missed, with an error in a change of 0.73 J/m² where at most 0.45 was allowed, and 73% of signs right where 80% were needed", "least_change_taken_as_resolved": "0.8 J/m²"}}, "failed": {"a work of adhesion's change between two substrates": "an error in a change of 0.68 J/m², against a bar of 0.45 and 0.60 for predicting no change"}}, "work_of_adhesion_J_per_m2": 1.22, "work_to_part_J_per_m2": 1.22, "work_to_part_before_sides_relax_J_per_m2": 1.54, "work_to_part_by_PET_MAD_J_per_m2": 0.83, "contact_angle_degrees": 93, "metal_surface_energy_J_per_m2": 1.29, "ceramic_surface_energy_mean_of_both_faces_J_per_m2": 2.44, "first_layer_above_highest_ceramic_atom_angstrom": 2.02, "first_layer_to_nearest_ceramic_atom": {"Ag–Al": {"least_angstrom": 2.65, "mean_angstrom": 2.83}, "Ag–O": {"least_angstrom": 2.43, "mean_angstrom": 2.64}, "Ag–Be": {"least_angstrom": 3.35, "mean_angstrom": 3.49}}, "in_the_top_angstrom_of_a_cell_of_the_bare_face": "4 O, 1 Al and 1 Be", "area_angstrom2": 48.3, "film_principal_strains": [0.0215, -0.052], "angle_as_laid_between_film_shortest_in_plane_bond_and_face_shortest_repeat_degrees": 0.0, "k_mesh": [5, 3, 1], "electron_barrier_with_HSE06_edges_eV": 5.32, "ceramic_HSE06_gap_on_its_mesh_eV": 8.39, "barrier_range_over_the_middle_atoms_eV": 0.56, "barrier_definition": "The bulk's HSE06 conduction edge, lined up on the electrostatic potential at the slab's middle atoms, less the slab's r²SCAN+rVV10 Fermi level. The range is the span of those atoms' line-ups. That span is between single sites of a thin, relaxed slab, and isn't the mean's error. In 173 test designs the innermost atoms alone moved the mean by at most about 0.25 eV.", "bulk_HSE06_and_r2SCAN_edges_seconds_on_16_CPUs": 66, "crystals": ["BeAl₂O₄ is indexed in Pnma, with a = 9.386 Å, b = 5.464 Å, c = 4.415 Å, as DFT relaxed it. It started from the Crystallography Open Database's entry 9005861, which PET-MAD relaxed first."], "structure_relaxed_by_PET_MAD": {"cell_angstrom": [[-5.464, 0.0, 0.0], [0.0, -8.831, 0.0], [0.0, 0.0, 27.485]], "elements": ["Al", "Al", "O", "O", "O", "O", "Be", "Be", "O", "O", "O", "O", "Al", "Al", "Al", "Al", "O", "O", "O", "O", "Be", "Be", "O", "O", "O", "O", "Al", "Al", "Al", "Al", "O", "O", "O", "O", "Be", "Be", "O", "O", "O", "O", "Al", "Al", "Al", "Al", "O", "O", "O", "O", "Be", "Be", "O", "O", "O", "O", "Al", "Al", "Ag", "Ag", "Ag", "Ag", "Ag", "Ag", "Ag", "Ag", "Ag", "Ag", "Ag", "Ag", "Ag", "Ag", "Ag", "Ag", "Ag", "Ag", "Ag", "Ag", "Ag", "Ag", "Ag", "Ag"], "positions_angstrom": [[-4.1, -0.27, 5.519], [-4.1, -4.686, 5.519], [-0.084, -1.085, 5.5], [-0.084, -5.501, 5.5], [-2.651, -1.085, 5.5], [-2.651, -5.5, 5.5], [-1.367, -0.331, 6.069], [-1.367, -4.747, 6.069], [-1.367, -3.246, 6.333], [-1.367, -7.661, 6.333], [-4.099, -3.266, 6.449], [-4.099, -7.681, 6.449], [-0.07, -2.237, 7.04], [-0.07, -6.652, 7.04], [-2.664, -2.237, 7.04], [-2.664, -6.652, 7.04], [-1.367, -1.093, 7.7], [-1.367, -5.509, 7.7], [-4.099, -1.238, 7.851], [-4.099, -5.653, 7.851], [-4.099, -4.114, 8.078], [-4.099, -8.529, 8.078], [-5.369, -3.327, 8.639], [-5.369, -7.742, 8.639], [-2.829, -3.327, 8.64], [-2.829, -7.742, 8.64], [-1.366, -4.392, 9.202], [-1.366, -8.807, 9.202], [-4.099, -2.175, 9.656], [-4.099, -6.598, 9.654], [-0.091, -1.122, 10.213], [-0.09, -5.539, 10.208], [-2.645, -1.123, 10.213], [-2.644, -5.54, 10.207], [-1.368, -1.907, 10.825], [-1.368, -6.327, 10.816], [-1.367, -3.46, 10.938], [-1.367, -7.88, 10.947], [-4.098, -3.27, 11.164], [-4.101, -7.699, 11.158], [-5.42, -4.42, 11.784], [-5.422, -0.012, 11.804], [-2.778, -4.42, 11.783], [-2.778, -0.013, 11.802], [-1.369, -1.088, 12.386], [-1.368, -5.478, 12.373], [-4.101, -0.998, 12.562], [-4.099, -5.401, 12.541], [-4.099, -2.518, 12.738], [-4.1, -6.92, 12.704], [-5.415, -3.264, 13.336], [-5.414, -7.641, 13.314], [-2.783, -3.264, 13.343], [-2.786, -7.645, 13.31], [-1.366, -2.316, 13.628], [-1.37, -6.706, 13.588], [-2.726, -4.568, 15.522], [-2.752, -1.489, 15.821], [-2.722, -7.442, 15.794], [-5.453, -4.434, 15.547], [-5.5, -1.411, 15.825], [-5.434, -7.335, 15.788], [-4.085, -5.857, 17.789], [-4.113, -3.01, 17.787], [-4.104, -0.003, 17.866], [-1.356, -5.856, 17.765], [-1.38, -3.012, 17.795], [-1.371, 0.007, 17.887], [-2.737, -4.426, 19.948], [-2.737, -1.483, 19.948], [-2.737, -7.37, 19.948], [-5.469, -4.426, 19.948], [-5.469, -1.483, 19.948], [-5.469, -7.37, 19.948], [-4.103, -5.898, 21.985], [-4.103, -2.955, 21.985], [-4.103, -0.011, 21.985], [-1.371, -5.898, 21.985], [-1.371, -2.955, 21.985], [-1.371, -0.011, 21.985]]}, "structure_relaxed_by_DFT": {"cell_angstrom": [[-5.464, 0.0, 0.0], [0.0, -8.831, 0.0], [0.0, 0.0, 27.485]], "elements": ["Al", "Al", "O", "O", "O", "O", "Be", "Be", "O", "O", "O", "O", "Al", "Al", "Al", "Al", "O", "O", "O", "O", "Be", "Be", "O", "O", "O", "O", "Al", "Al", "Al", "Al", "O", "O", "O", "O", "Be", "Be", "O", "O", "O", "O", "Al", "Al", "Al", "Al", "O", "O", "O", "O", "Be", "Be", "O", "O", "O", "O", "Al", "Al", "Ag", "Ag", "Ag", "Ag", "Ag", "Ag", "Ag", "Ag", "Ag", "Ag", "Ag", "Ag", "Ag", "Ag", "Ag", "Ag", "Ag", "Ag", "Ag", "Ag", "Ag", "Ag", "Ag", "Ag"], "positions_angstrom": [[-4.1, -0.27, 5.519], [-4.1, -4.686, 5.519], [-0.084, -1.085, 5.5], [-0.084, -5.501, 5.5], [-2.651, -1.085, 5.5], [-2.651, -5.5, 5.5], [-1.367, -0.331, 6.069], [-1.367, -4.747, 6.069], [-1.367, -3.246, 6.333], [-1.367, -7.661, 6.333], [-4.099, -3.266, 6.449], [-4.099, -7.681, 6.449], [-0.07, -2.237, 7.04], [-0.07, -6.652, 7.04], [-2.664, -2.237, 7.04], [-2.664, -6.652, 7.04], [-1.367, -1.093, 7.7], [-1.367, -5.509, 7.7], [-4.099, -1.238, 7.851], [-4.099, -5.653, 7.851], [-4.099, -4.114, 8.078], [-4.099, -8.529, 8.078], [-5.369, -3.327, 8.639], [-5.369, -7.742, 8.639], [-2.829, -3.327, 8.64], [-2.829, -7.742, 8.64], [-1.366, -4.392, 9.202], [-1.366, -8.807, 9.202], [-4.099, -2.177, 9.643], [-4.099, -6.601, 9.641], [-0.089, -1.125, 10.213], [-0.089, -5.543, 10.206], [-2.645, -1.125, 10.213], [-2.645, -5.543, 10.206], [-1.367, -1.912, 10.815], [-1.367, -6.334, 10.8], [-1.367, -3.463, 10.934], [-1.367, -7.883, 10.946], [-4.1, -3.274, 11.162], [-4.1, -7.704, 11.154], [-5.42, -4.425, 11.771], [-5.421, -0.023, 11.796], [-2.778, -4.425, 11.771], [-2.779, -0.022, 11.793], [-1.368, -1.091, 12.379], [-1.367, -5.477, 12.364], [-4.1, -1.008, 12.556], [-4.099, -5.406, 12.53], [-4.099, -2.53, 12.726], [-4.1, -6.927, 12.683], [-5.42, -3.273, 13.327], [-5.411, -7.647, 13.296], [-2.78, -3.274, 13.328], [-2.788, -7.648, 13.294], [-1.369, -2.318, 13.612], [-1.369, -6.719, 13.551], [-2.743, -4.536, 15.454], [-2.73, -1.461, 15.74], [-2.744, -7.436, 15.717], [-5.462, -4.445, 15.456], [-5.472, -1.395, 15.728], [-5.444, -7.348, 15.717], [-4.098, -5.842, 17.689], [-4.105, -3.005, 17.679], [-4.1, -0.002, 17.763], [-1.368, -5.846, 17.645], [-1.37, -3.002, 17.685], [-1.367, 0.007, 17.795], [-2.734, -4.422, 19.81], [-2.734, -1.478, 19.81], [-2.734, -7.366, 19.81], [-5.466, -4.422, 19.81], [-5.466, -1.478, 19.81], [-5.466, -7.366, 19.81], [-4.1, -5.894, 21.848], [-4.1, -2.95, 21.848], [-4.1, -0.007, 21.848], [-1.368, -5.894, 21.848], [-1.368, -2.95, 21.848], [-1.368, -0.007, 21.848]]}, "notes_on_the_results": {"warnings": ["The ceramic's highest atom, from which the height is taken, is one Al that stands 0.27 Å higher than the top of the bare face. It needn't have risen alone."]}, "run_times": ["search of a film's placings with PET-MAD (80 atoms): 82 s on 16 vCPUs (AMD EPYC).", "r²SCAN+rVV10 relaxation of a slab, 5 runs (24 to 80 atoms): 19 to 310 s each on 16 vCPUs (AMD EPYC, Intel Xeon).", "r²SCAN+rVV10 levels of a slab (80 atoms): 35 s on 16 vCPUs (AMD EPYC)."]}